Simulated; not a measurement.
{"formula": "BeTe", "space_group": "F-43m", "property": "point defect", "of": {"defect": "Ga on Be's site"}, "method": {"name": "HSE06 supercell at one k-point, with the atoms held where r²SCAN left them after a search in PBEsol, and corrected for its size", "program": "VASP 6.6.1, with our DFT code for the band gap and the permittivities, and pydefect 0.10.1 for the correction", "known_error": "Twenty donors' levels were 0.13 eV from measured ones on average, but the eight deeper than 0.1 eV were 0.3 off and the worst 1.2."}, "notes": ["Charges from +1 to −1 were calculated, in a supercell of 54 atoms whose images lie 12.0 Å apart. There, at one mean-value k-point, away from Γ, VASP relaxed ten defect structures with PBEsol, and then, with r²SCAN, the best at each charge that the defect held. A relaxation stops, often at its first step in the second functional, once it is predicted to gain under 4 meV more in the first or 8 meV in the second, and that gain is counted. One that runs out of steps may have up to 50 meV left. The size correction (after Kumagai and Oba) uses a static permittivity of 8.2.", "Only the nearest neighbours are listed, so longer bonds may be left out.", "The remaining notes are on the crystal's structure and ground state.", "The gap in r²SCAN is typically 20 to 30% too narrow, by our tests.", "With spin–orbit coupling a gap in r²SCAN is usually too narrow, so it needn't be nearer the real one than the gap without."], "caution": "Some of these results are doubtful; see the notes after them.", "values": {"host_band_gap_eV": 2.7, "stable_charges": null, "transition_levels": [{"charges": "+1/-1", "above_valence_band_eV": null, "below_conduction_band_eV": null}]}, "structure": {"cell": {"a": 5.658}, "sites": [["Be", "4a", 0, 0, 0], ["Te", "4c", 0.25, 0.25, 0.25]], "relaxed_in": "r²SCAN", "starting_structure": "a calculated one from the Materials Project"}, "ground_state": {"method": "r²SCAN", "program": "our DFT code", "energy_above_hull_meV_per_atom": 0, "magnetic_order": "none"}, "notes_on_the_results": {"notes": ["VASP then ran HSE06 on four of the defect's structures and on the perfect cell, with the atoms held. Those are the states that were stable in r²SCAN or might become so, and the hybrid hasn't tested any other charge. The valence-band top is the perfect cell's highest level, moved by r²SCAN's step from its k-point to the true top, and the gap of 2.7 eV is HSE06's by our DFT code. These values leave out spin–orbit coupling, which narrows the ground state's gap by 0.29 eV.", "As the Fermi level rises through the gap, the defect's charge seems to go from +1 to −1. (+1/−1) isn't settled: at a charge of 0, the study in r²SCAN, with self-interaction taken out, traps its electron, and the hybrid binds it less than that study does, and by under 0.6 eV if at all, on a structure from that study. Whatever that state's energy, the charges +1 and −1 cross 2.13 eV above the valence-band top and 0.57 eV below the conduction-band bottom, so the donor level is at least that deep. The charge of −1 may not be stable at all, since the state at a charge of 0 may lie lower.", "Counting from the valence-band top, the study from r²SCAN's energies, in the same gap, has (+1/0) at 1.86 eV; (0/−1) unsettled at 2.40 eV. That study's energy at a charge of 0 isn't plain r²SCAN's, whose self-interaction tends to spread a carrier. The trapped electron's energy is taken from its orbital, as calculated in the same structure without that carrier. Not all of that study's levels are settled.", "At a charge of +1, it has 4 Te at 2.57 Å, where Be had 4 Te at 2.45 Å. At a charge of −1, it has 6 Te at 2.73 to 3.24 Å and 3 Be at 2.74 Å, where Be had 4 Te at 2.45 Å, and lies 1.9 Å off the site.", "With self-interaction taken out, the study in r²SCAN traps an electron 0.83 eV from the conduction-band bottom, at a charge of 0. Methods can differ by half an eV or more on such a carrier, even on one structure.", "These further numbers aren't settled. A state at a charge of 0 isn't counted, since a carrier is bound less than in r²SCAN with its self-interaction taken out. If it is counted, then by HSE06's own states, at +1, 0 and −1, the metastable (+1/0) lies 0.53 eV below the conduction-band bottom.", "HSE06 often makes so wide a gap too narrow, by a few tenths of an eV or, in the widest, by over 2 eV, so levels may lie further from one edge or both than is given, and one just inside the true gap may be missed."]}, "run_times": {"this_property": ["Our DFT code, r²SCAN single point (2 atoms, 6×6×6 k-mesh): 3 s on 4 vCPUs (Intel Xeon).", "Our DFT code, HSE06 single point (2 atoms, 6×6×6 k-mesh): 4 s on 16 vCPUs (Intel Xeon).", "Our DFT code, r²SCAN single point with band energies (2 atoms, 7×7×7 k-mesh, bands at 4 k-points): 6 s on 4 vCPUs (Intel Xeon).", "Our DFT code, r²SCAN DFPT Γ-point phonons, permittivity and Born charges with their ground state (2 atoms, 6×6×6 k-mesh, 6×6×6 k-mesh for the density and further k-points of its own for the field's response): 9 s on 4 vCPUs (Intel Xeon).", "pydefect, finite-size charge corrections, 17 runs: 2 to 3 s each on 4 vCPUs (AMD EPYC), summing to 38 s.", "Its runs, timed or not, include those on the perfect crystal, and the semilocal search for the defect's structures."]}}